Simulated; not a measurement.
{"formula": "Ag3AsO4", "space_group": "R3c", "property": "dielectric response", "method": {"name": "r²SCAN perturbation theory, at 0 K", "program": "dft", "known_error": "In our tests against measurements, in r²SCAN, electronic permittivities under 5, in transition metals' compounds, were typically 10% off (4 crystals), and static ones under 20 were 4% off (85, mostly measured at room temperature)."}, "notes": ["In our tests on crystals that have gaps under 1.5 eV and no Pb or Bi, the electronic permittivity was up to 40% off.", "The indices and the reflectance, at normal incidence, hold well below the gap and above the vibrations, and the polarisability is by Clausius and Mossotti's relation. A single permittivity is a mean over directions, and the single index and the reflectance follow from the mean electronic permittivity. The principal indices are listed lowest first, and the birefringence is their spread.", "Tensors have x along a and y in the plane of a and b, and a Born tensor is that of the atom at its site's listed position, with a row for each direction of the field. An element's sites are numbered in the structure's order.", "The listed frequencies are harmonic, at Γ and transverse, with each degenerate set given once. Stability away from Γ wasn't calculated.", "The static permittivity is for a cell that keeps its shape, so it leaves out any part from a piezoelectric strain.", "The remaining notes are on the crystal's structure and ground state.", "r²SCAN puts Cu's and Ag's filled d levels too high, so such a compound's gap is typically 0.8 to 1.5 eV too narrow, and can close."], "caution": "Some of these results are doubtful; see the notes after them.", "values": {"static_permittivity": 16.8, "electronic_permittivity": 4.9, "ionic_permittivity": 11.9, "refractive_index": 2.21, "principal_refractive_indices": [2.198, 2.221, 2.221], "birefringence": 0.023, "reflectance_below_the_gap": 0.143, "electronic_polarisability_Å3_per_formula_unit": 15.6, "static_permittivity_tensor": [[19.3, 0, 0], [0, 19.3, 0], [0, 0, 11.7]], "electronic_permittivity_tensor": [[4.93, 0, 0], [0, 4.93, 0], [0, 0, 4.83]], "born_charges_e": [{"site": "Ag", "mean": 1.32, "tensor": [[1.09, -0.18, -0.21], [-0.07, 1.48, -0.3], [-0.29, -0.16, 1.38]]}, {"site": "As", "mean": 3.4, "tensor": [[3.44, 0.13, 0], [-0.13, 3.44, 0], [0, 0, 3.33]]}, {"site": "O1", "mean": -1.83, "tensor": [[-1.54, 0.03, 0], [-0.03, -1.54, 0], [0, 0, -2.41]]}, {"site": "O2", "mean": -1.84, "tensor": [[-2.26, -0.4, 0.21], [-0.31, -1.58, 0.1], [0.36, 0.06, -1.68]]}], "infrared_active_frequencies_cm-1": [27, 30, 43, 60, 76, 77, 81, 123, 133, 173, 183, 216, 262, 325, 359, 376, 399, 424, 745, 753, 762, 785], "permittivity_that_each_adds": [6.05, 1.29, 0.04, 0.0, 1.02, 0.21, 0.05, 1.03, 0.02, 0.23, 0.28, 0.16, 0.0, 0.02, 0.49, 0.13, 0.09, 0.35, 0.31, 0.07, 0.0, 0.08], "other_optical_frequencies_cm-1": [51, 69, 78, 196, 224, 434, 757, 799], "highest_polar_longitudinal_frequency_cm-1": 813}, "structure": {"cell": {"a": 8.695, "c": 10.609}, "sites": [["Ag", "18b", 0.0305, 0.2667, 0], ["As", "6a", 0, 0, 0.237], ["O", "6a", 0, 0, 0.396], ["O", "18b", 0.2123, 0.0951, 0.1814]], "relaxed_in": "r²SCAN", "starting_structure": "a calculated one from the Alexandria database"}, "ground_state": {"method": "r²SCAN", "program": "dft", "energy_above_hull_meV_per_atom": 7, "magnetic_order": "none"}, "notes_on_the_results": {"notes": ["The least direct gap is only 0.51 eV in r²SCAN, whose gaps are usually too narrow, so the electronic permittivity and the figures that grow with it may be too large. In our tests r²SCAN's ε∞ was 7% above measurement in GaAs, but 29% in Cu₂O, whose band edge has d states.", "Of the 11.9 that the ions add to the mean permittivity, 6.05 comes from the vibration at 27 cm⁻¹ (kinetic energy 89% Ag), 1.29 from that at 30 cm⁻¹ (93% Ag) and 1.03 from that at 123 cm⁻¹ (49% O, 32% Ag and 19% As). The polar vibrations' mean frequency, weighted by what each adds and taken over inverse squares, is 34 cm⁻¹.", "The lowest optical vibration's kinetic energy is 89% Ag, and the highest one's 81% O and 19% As.", "The remaining notes are on the crystal's structure and ground state.", "The crystal lies 7 meV per atom above another structure of this formula, one built by analogy with a form of Ag₃VO₄, in space group C2/c."]}, "run_times": {"this_property": ["r²SCAN DFPT Γ-point phonons, permittivity and Born charges with their ground state (16 atoms, 196 k-points, 500-point k-mesh for the density and further k-points of its own for the field's response): 8.8 min on 16 vCPUs (Intel Xeon).", "r²SCAN DFPT Γ-point phonons with their ground state (16 atoms, 686 k-points): 4.4 min on 16 vCPUs (Intel Xeon).", "Together these used 3.5 vCPU-hours."]}}